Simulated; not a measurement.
{"step": "SiHCl2* → SiCl2* + H*", "face": "Ir(111)", "about": "Part of a network of reactions for the thermal atomic layer deposition of Ir on itself. The slab was cut from the crystal at rev-vdW-DF2's lattice (a = 3.859 Å), and is 11.1 Å thick, with its lowest 67% of atoms held. In rev-vdW-DF2's tests of this slab with Cl, CO and an adatom, a finer k-mesh than the energies' moved an energy of adsorption by up to 0.02 eV (1.0%), a wider cell (where the site was the same) by 0.05 eV (2.3%), and more held layers by 0.06 eV (2.9%), where the percentages are of those energies' mean size.", "method": "Plane-wave PAW DFT in our DFT code. rev-vdW-DF2 made the structures and vibrations, from starts that learned potentials proposed, and r²SCAN+rVV10, optB88-vdW and RPBE are single points on those structures. optB88-vdW is close kin to rev-vdW-DF2, so their agreement shows little, and RPBE has no dispersion, so it binds large fragments too weakly. A star marks what is adsorbed. Each fragment is alone in its cell on a clean face, where a film that grows is crowded and rough. Energies are electronic, with no zero-point energy unless they say so. The slab is Ir96, with its lowest 64 atoms held, in a cell of 1.03 nm² by 27.5 Å, with a dipole correction. Its k-mesh is 2×2 shifted for structures and 3×3 shifted for energies, which are extrapolated from a Gaussian smearing of 0.2 eV. Each energy had a search for lower electronic states. rev-vdW-DF2's also tested for a magnet, and the other methods have spin only where it found one. Wavenumbers are with the slab held still, so by the reduced mass the stretch of a bond to one of its atoms is too low, by up to about half where that atom is much the lighter. Reactants and products are each at their lowest found, and apart, from runs that aren't among those timed here. Atoms count as bonded within 1.22 times the sum of their covalent radii plus 0.1 Å, and hollows of different stacking aren't told apart.", "search": "The learned potential PET-MAD began 18 scans and 40 guesses with the bonds half made, and refined the lowest, which it also tried at 24 other places. Another learned potential climbed from 32 copies of the lowest tops. DFT tried 2 of the lowest paths, and a lower one may exist. Moves between sites and conformers are taken to be faster than the step. One calculator jumped between all these structures, which is the likely cause of any warning on its trajectory's energy.", "known_errors": ["Against 15 barriers of small molecules on Ru, Rh, Ir and NiAl, derived from measurements (three are those of functionals that match molecular beams, one of them RPBE), the mean absolute error was 0.41 eV (46% of the mean size) in rev-vdW-DF2, 0.50 (55%) in r²SCAN+rVV10, 0.35 (39%) in optB88-vdW and 0.16 (18%) in RPBE. On average rev-vdW-DF2 put the 7 from the gas 0.56 eV (77%) too low, the 5 splittings on the surface 0.29 eV (31%) too low and the 3 recombinations 0.28 eV (22%) too high. In rev-vdW-DF2, 29 differences between them of over 0.2 eV (0.87 on average) were 58% off, and 86% had the right sign. So rev-vdW-DF2 missed our pass mark (0.2 eV and 25%, with differences under 50% off and 85% right in sign). RPBE met it. Trends between faces are barely tested. No measured case had a halogen, a precursor or a large ligand, or was on Mo or a silicide.", "A random 162 steps were searched again on PET-MAD alone, about three times as hard and from another seed. In rev-vdW-DF2 its top was over 0.1 eV lower (about 14% of a typical barrier) in 24, and that much higher in 11. Only 10 of the lower ones were converged saddles that lead to the products, and those were at most 0.5 eV lower.", "As a test of the program alone, VASP made r²SCAN+rVV10 single points on the same structures for 1099 steps of smaller fragments without spin. Its barriers differed from our DFT code's by a mean 0.004 eV (0.6% of their mean size), and by at most 0.03."], "outcome": "The top is a saddle that was converged on DFT's forces, with a negative curvature along its mode. DFT relaxations from its two sides gave the structures before and after it. Those could stop at 0.05 eV/Å, so either may be a shelf and no true minimum. The saddle's mode hardly changes the reacting Si–H distance, so it's mainly another motion, such as a turn, a slide or an approach to the slab.", "top_above_the_reactants_eV": {"rev-vdW-DF2": 0.1, "r²SCAN+rVV10": 0.1, "optB88-vdW": 0.13, "RPBE": 0.07, "range": "0.06 eV, of values near zero (0.03 eV without RPBE)"}, "reaction_energy_eV": {"rev-vdW-DF2": -0.91, "r²SCAN+rVV10": -1.04, "optB88-vdW": -0.8, "RPBE": -0.89, "range": "0.24 eV, 26% of their mean size (0.24 eV without RPBE)", "signs": "agree"}, "rates": {"about": "By transition-state theory, at kT/h over the highest in free energy of the top and the two sides, with no tunnelling, diffusion or count of equivalent paths. Where two fragments meet, a constant is per site, and is to be multiplied by both coverages. The adsorbate's atoms vibrate harmonically on a rigid slab, with imaginary modes and those under 50 cm⁻¹ raised to that, which understates the entropy of what is loosely bound.", "°C": [200, 300, 400], "forward": {"rev-vdW-DF2_zero_point_change_to_the_top_eV": -0.02, "rev-vdW-DF2_prefactor_over_the_top_at_300_°C_per_s": "1.6e+12", "log10_rate_constant_per_s": {"rev-vdW-DF2": [11.4, 11.5, 11.6], "r²SCAN+rVV10": [11.3, 11.5, 11.6], "optB88-vdW": [11.0, 11.2, 11.4], "RPBE": [11.7, 11.8, 11.8], "range": [0.7, 0.6, 0.4], "range_without_RPBE": [0.4, 0.3, 0.2]}}, "backward": {"rev-vdW-DF2_zero_point_change_to_the_top_eV": 0.02, "rev-vdW-DF2_prefactor_over_the_top_at_300_°C_per_s": "1.7e+12", "log10_rate_constant_per_s": {"rev-vdW-DF2": [1.4, 3.3, 4.6], "r²SCAN+rVV10": [-0.1, 2.1, 3.6], "optB88-vdW": [2.2, 3.9, 5.1], "RPBE": [1.9, 3.7, 5.0], "range": [2.3, 1.8, 1.5], "range_without_RPBE": [2.3, 1.8, 1.5]}}}, "in_rev-vdW-DF2": {"apart": {"SiHCl2*": "Si to 1 Ir; Cl to 1 Ir", "SiCl2*": "Cl to 1 Ir; Si to 3 Ir", "H*": "H to 1 Ir"}, "along_the_path": {"before": {"eV_against_the_top_on_the_structures_mesh": -0.09, "parting_Si2–H3_Å": 1.49, "bonded": "Si to 1 Ir; Cl to 1 Ir"}, "top": {"eV_against_the_top_on_the_structures_mesh": 0.0, "parting_Si2–H3_Å": 1.51, "bonded": "Si to 2 Ir; Cl to 1 Ir"}, "after": {"eV_against_the_top_on_the_structures_mesh": -0.9, "parting_Si2–H3_Å": 2.45, "bonded": "Si to 3 Ir; H to 1 Ir; Cl to 1 Ir"}}, "at_the_top": {"bonds_to_the_slab_Å": {"Si2–Ir(s)": [2.3, 2.96], "Cl4–Ir(s)": [2.5]}, "own_bonds_Å": {"Cl1–Si2": 2.07, "Si2–H3": 1.51, "Si2–Cl4": 2.2}, "bader_charge_e": 0.42, "bader_charges_e": {"Cl1": -0.72, "Si2": 2.33, "H3": -0.6, "Cl4": -0.58}, "work_function_eV": {"clean": 5.75, "with_it": 5.66}, "d_band_centre_of_the_bonded_atoms_when_clean_eV": -2.13, "largest_move_of_a_slab_atom_Å": 0.09, "wavenumbers_cm-1": "54i 56 78 104 165 186 279 373 516 626 708 2031", "structure_Å": "Cl1 0.00 0.00 3.83; Si2 1.19 -0.54 2.23; H3 2.58 -0.06 2.56; Cl4 1.57 -2.69 2.56; Ir(s) 0.37 -0.32 0.09; Ir(s) 3.14 -0.32 0.01; Ir(s) 1.75 -2.74 0.07"}}, "run_times": ["a search for a fragment's poses with the learned potential PET-MAD (100 atoms): 643 s on 16 vCPUs (AMD EPYC).", "a search for a step's saddles with the learned potential PET-MAD (100 atoms): 1,165 s on 16 vCPUs (AMD EPYC).", "rev-vdW-DF2 search for a saddle and its ends in our DFT code, with the learned potential PET-MAD choosing the steps (100 atoms): 3,054 s on 16 vCPUs (AMD EPYC).", "rev-vdW-DF2 relaxation of a slab in our DFT code (96 atoms): 58 s on 16 vCPUs (AMD EPYC).", "rev-vdW-DF2 single point on a slab in our DFT code, with a search for lower electronic states, 3 runs (96 to 100 atoms): 30 to 1,097 s each on 16 vCPUs (AMD EPYC, Intel Xeon).", "r²SCAN+rVV10 single point on a slab in our DFT code, with a search for lower electronic states, 2 runs (96 to 100 atoms): 206 to 390 s each on 16 vCPUs (AMD EPYC, Intel Xeon).", "optB88-vdW single point on a slab in our DFT code, with a search for lower electronic states, 2 runs (96 to 100 atoms): 52 to 68 s each on 16 vCPUs (AMD EPYC).", "RPBE single point on a slab in our DFT code, with a search for lower electronic states, 2 runs (96 to 100 atoms): 39 to 184 s each on 16 vCPUs (AMD EPYC, Intel Xeon).", "searches for saddles and their ends with a learned potential, and not DFT (100 atoms): 17 s on one shared H100.", "rev-vdW-DF2 force constants of an adsorbate by finite differences in our DFT code (100 atoms): 786 s on 16 vCPUs (Intel Xeon)."]}